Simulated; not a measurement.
{"material": "amorphous TiO₂ on Ge₇Sn", "family": "amorphous insulators on silicon, germanium and other cubic channels", "design": {"channel": "Ge7Sn", "host": "Ti", "guest": null, "share": 0.3, "nitrogen": 0}, "what": "one periodic stack of amorphous TiO₂ and Ge₇Sn(001), with two interfaces", "formula": "Sn12Ti44Ge76O104", "method": "A stack is periodic, with two abrupt interfaces on Ge₇Sn(001), and has no native oxide, interlayer, hydrogen or fixed charge. The insulator has just enough extra anions to take the electrons of the faces' cut bonds. The channel is an unstrained, ordered cell of eight atoms, and not a random alloy. The insulator was melted and quenched between the faces by the learned potential PET-MAD, with every mass set to 25 u, under restraints that keep the channel whole, its back bonds free of anions, the anions apart and the film unpolarised. Then r²SCAN relaxed it for up to about eight steps at one k-point, with the channel's inner planes held, and lined up the two sides by the potentials at their atoms. The insulator's edges are medians over 6 cells of the glass alone, which PET-MAD quenched and r²SCAN relaxed. They are from PBE0 with 1/ε∞ of exact exchange, in one snapshot of PET-MAD's zero-point and 300 K vibrations. The channel's edges are HSE06's at r²SCAN's lattice, with the valence edge raised as spin–orbit coupling raises r²SCAN's. The code is our DFT code, but for the channel's lattice and spin–orbit shift and the glass's ε∞, which are VASP's.", "check_against_measurements": {"summary": "This method failed its check, against internal photoemission from one group on 12 channels and photoemission from seven groups on silicon. Between channels, a change in the insulator's conduction edge over the channel's valence edge was 0.68 eV off (root mean square), where 0.5 was allowed and predicting no change gives 0.70. A change of insulator was 0.69 eV off for electrons, against 0.64, and 0.87 for holes, against 0.92. Without silica, both were about twice as far off as predicting no change. Against internal photoemission, the conduction edges of insulators other than silica lay 0.5 eV too low on silicon, on average, and 0.5 eV too high on germanium. Barriers for holes were 0.7 eV too high on average, and Al₂O₃'s and HfO₂'s on silicon 0.9 to 2.3 eV too high. Nine of the alloy channels weren't compared, SiGe among them. The channel's gap, which the barrier for electrons subtracts, is unchecked, as are the density, the permittivity and the bonds.", "properties": {}}, "caveats": ["The potential feels no long-range field, and it sets where the ions near the interface end up, and so the interface's dipole. Melting eight pairs again in r²SCAN moved their mean barriers by up to 0.7 eV, and the standard errors leave that out.", "A stack has a gap if r²SCAN gives it over 0.3 eV at its one k-point. The others are averaged in, and the mean is unsound if they are the majority.", "By our own rule, a cell is partly crystallised if its cations' strongest Bragg peak is over half a perfect crystal's. Glassy ones have 0.15 to 0.4 of it, and some lie between.", "The hybrid's gaps of these glasses can miss those of real films by about 2 eV either way. Silica's is 9.9 eV against a measured 8.9 (Afanas'ev and Stesmans, 2000)."], "caution": "Some of these results are doubtful; see the notes after them.", "this_stack": {"electron_barrier_ev": 1.353, "hole_barrier_ev": 3.288, "r2scan_gap_at_one_k_point_ev": 0.344}, "mean_of_all_stacks": {"electron_barrier_ev": 1.301, "hole_barrier_ev": 3.34, "percent_with_a_gap": 90.0}, "partly_crystallised": false, "strongest_bragg_peak_of_the_cations": 0.239, "mean_atom_of_the_channel_faces": {"bonds_to_insulator_anions": 2.062, "bonds_to_insulator_cations": 0.0, "bonds_along_the_face": 0.0, "share_with_under_four_bonds": 0.0}, "largest_force_left_ev_angstrom": 0.249, "quench_ps": 14.7, "structure_from_learned_potential": {"lattice_angstrom": [[11.592, 0.0, 0.0], [0.0, 11.592, 0.0], [0.0, 0.0, 30.508]], "sites_fractional": [["Ge", 0.008, 0.0247, 0.4872], ["Ge", 0.2058, 0.2378, 0.4869], ["Ge", 0.9718, 0.4599, 0.4786], ["Ge", 0.2364, 0.8101, 0.5018], ["Ge", 0.481, 0.9597, 0.4806], ["Ge", 0.7472, 0.2833, 0.4763], ["Ge", 0.5108, 0.5201, 0.4726], ["Ge", 0.7057, 0.7304, 0.4771], ["Ge", 0.1124, 0.3631, 0.4288], ["Sn", 0.373, 0.1321, 0.4396], ["Ge", 0.1229, 0.8869, 0.4361], ["Sn", 0.3395, 0.6412, 0.4372], ["Ge", 0.6227, 0.388, 0.424], ["Sn", 0.8575, 0.1197, 0.4336], ["Ge", 0.6059, 0.8625, 0.4251], ["Sn", 0.8765, 0.6297, 0.4345], ["Ge", 0.9923, 0.242, 0.3809], ["Ge", 0.2503, 0.0023, 0.3846], ["Ge", 0.0075, 0.7574, 0.3845], ["Ge", 0.2424, 0.4916, 0.3832], ["Ge", 0.5013, 0.252, 0.3826], ["Ge", 0.7376, 0.9886, 0.3816], ["Ge", 0.4863, 0.7376, 0.3797], ["Ge", 0.7528, 0.5043, 0.3795], ["Ge", 0.125, 0.125, 0.334], ["Ge", 0.375, 0.375, 0.334], ["Ge", 0.125, 0.625, 0.334], ["Ge", 0.375, 0.875, 0.334], ["Ge", 0.625, 0.125, 0.334], ["Ge", 0.875, 0.375, 0.334], ["Ge", 0.625, 0.625, 0.334], ["Ge", 0.875, 0.875, 0.334], ["Ge", 0.0041, 0.9959, 0.2881], ["Ge", 0.2459, 0.2541, 0.2881], ["Ge", 0.0041, 0.4959, 0.2881], ["Ge", 0.2459, 0.7541, 0.2881], ["Ge", 0.5041, 0.9959, 0.2881], ["Ge", 0.7459, 0.2541, 0.2881], ["Ge", 0.5041, 0.4959, 0.2881], ["Ge", 0.7459, 0.7541, 0.2881], ["Ge", 0.125, 0.375, 0.2391], ["Sn", 0.375, 0.125, 0.2391], ["Ge", 0.125, 0.875, 0.2391], ["Sn", 0.375, 0.625, 0.2391], ["Ge", 0.625, 0.375, 0.2391], ["Sn", 0.875, 0.125, 0.2391], ["Ge", 0.625, 0.875, 0.2391], ["Sn", 0.875, 0.625, 0.2391], ["Ge", 0.0041, 0.2541, 0.19], ["Ge", 0.2459, 0.9959, 0.19], ["Ge", 0.0041, 0.7541, 0.19], ["Ge", 0.2459, 0.4959, 0.19], ["Ge", 0.5041, 0.2541, 0.19], ["Ge", 0.7459, 0.9959, 0.19], ["Ge", 0.5041, 0.7541, 0.19], ["Ge", 0.7459, 0.4959, 0.19], ["Ge", 0.125, 0.125, 0.1441], ["Ge", 0.375, 0.375, 0.1441], ["Ge", 0.125, 0.625, 0.1441], ["Ge", 0.375, 0.875, 0.1441], ["Ge", 0.625, 0.125, 0.1441], ["Ge", 0.875, 0.375, 0.1441], ["Ge", 0.625, 0.625, 0.1441], ["Ge", 0.875, 0.875, 0.1441], ["Ge", 0.9989, 0.9946, 0.097], ["Ge", 0.257, 0.2496, 0.099], ["Ge", 0.001, 0.5012, 0.0969], ["Ge", 0.2518, 0.7527, 0.096], ["Ge", 0.5016, 0.9982, 0.0996], ["Ge", 0.7406, 0.2571, 0.0995], ["Ge", 0.498, 0.5008, 0.0962], ["Ge", 0.7531, 0.7499, 0.0946], ["Ge", 0.1464, 0.3879, 0.0567], ["Sn", 0.3713, 0.1124, 0.0459], ["Ge", 0.1166, 0.8641, 0.0492], ["Sn", 0.3955, 0.646, 0.0424], ["Ge", 0.6109, 0.365, 0.0506], ["Sn", 0.8756, 0.1393, 0.0508], ["Ge", 0.6322, 0.8898, 0.0536], ["Sn", 0.8737, 0.6157, 0.0395], ["Ge", 0.0361, 0.2566, 0.0136], ["Ge", 0.201, 0.0161, 0.0032], ["Ge", 0.0398, 0.7178, 0.9929], ["Ge", 0.2483, 0.5147, 0.0031], ["Ge", 0.5286, 0.2115, 0.9964], ["Ge", 0.7361, 0.0198, 0.003], ["Ge", 0.5195, 0.8006, 0.9958], ["Ge", 0.7341, 0.4654, 0.9989], ["O", 0.3874, 0.8492, 0.5029], ["O", 0.3229, 0.5391, 0.7986], ["O", 0.8202, 0.4992, 0.7193], ["O", 0.6212, 0.7759, 0.9545], ["O", 0.5903, 0.8216, 0.6752], ["O", 0.7221, 0.7933, 0.5298], ["O", 0.9406, 0.3461, 0.7499], ["Ti", 0.4515, 0.8753, 0.6447], ["O", 0.1941, 0.708, 0.6159], ["O", 0.5036, 0.9138, 0.7846], ["Ti", 0.0381, 0.987, 0.69], ["O", 0.2881, 0.7609, 0.9134], ["O", 0.6211, 0.5683, 0.6612], ["O", 0.683, 0.7915, 0.8201], ["Ti", 0.2021, 0.2472, 0.7195], ["Ti", 0.5604, 0.3338, 0.5552], ["Ti", 0.9716, 0.1754, 0.7602], ["O", 0.5813, 0.1158, 0.854], ["Ti", 0.4558, 0.2636, 0.7464], ["O", 0.9985, 0.3373, 0.9676], ["O", 0.3572, 0.1872, 0.7045], ["O", 0.3913, 0.4543, 0.631], ["O", 0.8058, 0.7242, 0.9028], ["O", 0.9952, 0.8197, 0.6004], ["Ti", 0.8613, 0.8882, 0.9166], ["Ti", 0.29, 0.5965, 0.6406], ["O", 0.7554, 0.9308, 0.6065], ["Ti", 0.3086, 0.0862, 0.6581], ["Ti", 0.1602, 0.872, 0.6025], ["Ti", 0.8842, 0.0921, 0.8698], ["O", 0.6145, 0.3905, 0.6067], ["O", 0.213, 0.4896, 0.5968], ["O", 0.2408, 0.9582, 0.79], ["O", 0.9677, 0.0082, 0.9075], ["O", 0.718, 0.0148, 0.7908], ["O", 0.1424, 0.6067, 0.9779], ["O", 0.3679, 0.9969, 0.8728], ["O", 0.7673, 0.9811, 0.8867], ["Ti", 0.0714, 0.9158, 0.8035], ["Ti", 0.9217, 0.9784, 0.5959], ["O", 0.9431, 0.9772, 0.537], ["O", 0.5818, 0.1552, 0.7462], ["Ti", 0.7925, 0.8845, 0.7942], ["O", 0.1599, 0.3866, 0.8362], ["O", 0.5375, 0.3109, 0.6951], ["O", 0.519, 0.8511, 0.5931], ["O", 0.2999, 0.9368, 0.6281], ["O", 0.3828, 0.4473, 0.8726], ["O", 0.4316, 0.906, 0.9698], ["O", 0.2124, 0.6096, 0.8645], ["Ti", 0.9684, 0.7099, 0.6438], ["O", 0.3034, 0.3351, 0.7576], ["O", 0.7713, 0.3402, 0.9689], ["O", 0.1463, 0.1012, 0.8478], ["O", 0.1035, 0.1295, 0.9954], ["O", 0.0256, 0.7799, 0.9398], ["Ti", 0.977, 0.436, 0.6968], ["O", 0.2172, 0.9758, 0.9483], ["O", 0.4097, 0.7585, 0.8292], ["O", 0.6866, 0.0134, 0.6966], ["O", 0.1938, 0.6783, 0.5266], ["O", 0.9214, 0.9308, 0.8282], ["O", 0.0952, 0.5658, 0.7716], ["Ti", 0.2989, 0.0766, 0.8301], ["O", 0.6174, 0.6146, 0.4944], ["O", 0.493, 0.6392, 0.9013], ["O", 0.8959, 0.9544, 0.6652], ["O", 0.0168, 0.008, 0.7522], ["O", 0.7839, 0.2058, 0.9002], ["O", 0.9875, 0.2433, 0.8879], ["O", 0.0096, 0.6562, 0.8613], ["Ti", 0.6039, 0.4436, 0.8339], ["Ti", 0.6423, 0.6503, 0.9177], ["Ti", 0.3543, 0.8728, 0.7577], ["O", 0.9902, 0.5944, 0.6068], ["O", 0.8198, 0.7241, 0.6657], ["Ti", 0.8618, 0.5909, 0.8725], ["O", 0.3302, 0.4356, 0.9639], ["O", 0.1315, 0.8577, 0.8573], ["O", 0.488, 0.4385, 0.5211], ["Ti", 0.0927, 0.5358, 0.8278], ["O", 0.9986, 0.6073, 0.6962], ["O", 0.5804, 0.9943, 0.5238], ["Ti", 0.1381, 0.2479, 0.8701], ["Ti", 0.3812, 0.6274, 0.858], ["O", 0.2279, 0.5866, 0.6951], ["O", 0.233, 0.3094, 0.5372], ["O", 0.9064, 0.1579, 0.8119], ["O", 0.4362, 0.26, 0.5768], ["O", 0.7183, 0.3965, 0.799], ["O", 0.8426, 0.6261, 0.7846], ["O", 0.6513, 0.5466, 0.9614], ["O", 0.9102, 0.368, 0.652], ["O", 0.4492, 0.5309, 0.7109], ["O", 0.3672, 0.9293, 0.7061], ["Ti", 0.5365, 0.4341, 0.6548], ["Ti", 0.8656, 0.2152, 0.6497], ["O", 0.189, 0.901, 0.5469], ["O", 0.0344, 0.7871, 0.7758], ["Ti", 0.3355, 0.9065, 0.9215], ["Ti", 0.8892, 0.3364, 0.926], ["Ti", 0.1324, 0.7387, 0.8918], ["O", 0.0714, 0.8222, 0.6883], ["O", 0.6641, 0.2505, 0.5233], ["Ti", 0.3358, 0.5987, 0.743], ["O", 0.0412, 0.4943, 0.5279], ["O", 0.12, 0.3622, 0.6949], ["Ti", 0.1012, 0.7009, 0.7322], ["Ti", 0.3007, 0.3308, 0.59], ["O", 0.5303, 0.5861, 0.8194], ["O", 0.705, 0.5481, 0.8681], ["O", 0.8025, 0.8337, 0.7361], ["O", 0.4821, 0.0531, 0.6515], ["Ti", 0.6236, 0.1995, 0.8995], ["Ti", 0.7978, 0.6565, 0.7283], ["O", 0.1227, 0.2085, 0.7681], ["O", 0.4094, 0.1284, 0.7893], ["O", 0.8608, 0.3685, 0.4992], ["O", 0.2601, 0.2109, 0.6259], ["O", 0.1085, 0.1299, 0.5064], ["Ti", 0.754, 0.8859, 0.6757], ["O", 0.4879, 0.3553, 0.7983], ["O", 0.9041, 0.1358, 0.6023], ["O", 0.8935, 0.4917, 0.9162], ["O", 0.4788, 0.2442, 0.9411], ["O", 0.6365, 0.1141, 0.9712], ["O", 0.6006, 0.3429, 0.8802], ["O", 0.406, 0.7116, 0.6539], ["O", 0.2107, 0.2779, 0.9226], ["Ti", 0.5974, 0.1345, 0.6824], ["O", 0.9383, 0.4684, 0.8319], ["Ti", 0.1136, 0.5843, 0.5664], ["Ti", 0.5513, 0.7338, 0.7965], ["Ti", 0.6469, 0.8963, 0.5629], ["O", 0.2454, 0.7429, 0.7523], ["O", 0.645, 0.6656, 0.7429], ["Ti", 0.3525, 0.3399, 0.9175], ["Ti", 0.5631, 0.0578, 0.7961], ["Ti", 0.3288, 0.3781, 0.8177], ["O", 0.7105, 0.2051, 0.6527], ["O", 0.446, 0.7258, 0.7455], ["O", 0.8176, 0.9189, 0.9726], ["O", 0.9404, 0.1533, 0.6978], ["O", 0.0789, 0.9998, 0.6251], ["O", 0.1736, 0.0882, 0.6934], ["Ti", 0.5419, 0.6699, 0.6923], ["O", 0.3184, 0.2418, 0.8532], ["Ti", 0.8507, 0.4582, 0.7801]]}, "structure_after_r2scan": {"lattice_angstrom": [[11.592, 0.0, 0.0], [0.0, 11.592, 0.0], [0.0, 0.0, 30.508]], "sites_fractional": [["Ge", 0.0155, 0.035, 0.4812], ["Ge", 0.213, 0.2486, 0.4824], ["Ge", 0.9793, 0.4687, 0.4754], ["Ge", 0.2394, 0.8185, 0.4993], ["Ge", 0.4818, 0.9635, 0.4756], ["Ge", 0.7496, 0.2951, 0.4726], ["Ge", 0.5126, 0.5266, 0.4699], ["Ge", 0.7078, 0.7387, 0.4709], ["Ge", 0.1156, 0.3706, 0.4262], ["Sn", 0.3764, 0.138, 0.4378], ["Ge", 0.1273, 0.8942, 0.4348], ["Sn", 0.3378, 0.6442, 0.436], ["Ge", 0.6212, 0.3941, 0.4218], ["Sn", 0.8558, 0.1267, 0.4324], ["Ge", 0.604, 0.8668, 0.4212], ["Sn", 0.8815, 0.6378, 0.4332], ["Ge", 0.9949, 0.2451, 0.38], ["Ge", 0.2532, 0.0057, 0.3831], ["Ge", 0.0127, 0.762, 0.3828], ["Ge", 0.2469, 0.4954, 0.3811], ["Ge", 0.5048, 0.2547, 0.3805], ["Ge", 0.7398, 0.9911, 0.38], ["Ge", 0.4854, 0.7364, 0.3783], ["Ge", 0.7563, 0.5082, 0.3787], ["Ge", 0.125, 0.125, 0.334], ["Ge", 0.375, 0.375, 0.334], ["Ge", 0.125, 0.625, 0.334], ["Ge", 0.375, 0.875, 0.334], ["Ge", 0.625, 0.125, 0.334], ["Ge", 0.875, 0.375, 0.334], ["Ge", 0.625, 0.625, 0.334], ["Ge", 0.875, 0.875, 0.334], ["Ge", 0.0041, 0.9959, 0.2881], ["Ge", 0.2459, 0.2541, 0.2881], ["Ge", 0.0041, 0.4959, 0.2881], ["Ge", 0.2459, 0.7541, 0.2881], ["Ge", 0.5041, 0.9959, 0.2881], ["Ge", 0.7459, 0.2541, 0.2881], ["Ge", 0.5041, 0.4959, 0.2881], ["Ge", 0.7459, 0.7541, 0.2881], ["Ge", 0.125, 0.375, 0.2391], ["Sn", 0.375, 0.125, 0.2391], ["Ge", 0.125, 0.875, 0.2391], ["Sn", 0.375, 0.625, 0.2391], ["Ge", 0.625, 0.375, 0.2391], ["Sn", 0.875, 0.125, 0.2391], ["Ge", 0.625, 0.875, 0.2391], ["Sn", 0.875, 0.625, 0.2391], ["Ge", 0.0041, 0.2541, 0.19], ["Ge", 0.2459, 0.9959, 0.19], ["Ge", 0.0041, 0.7541, 0.19], ["Ge", 0.2459, 0.4959, 0.19], ["Ge", 0.5041, 0.2541, 0.19], ["Ge", 0.7459, 0.9959, 0.19], ["Ge", 0.5041, 0.7541, 0.19], ["Ge", 0.7459, 0.4959, 0.19], ["Ge", 0.125, 0.125, 0.1441], ["Ge", 0.375, 0.375, 0.1441], ["Ge", 0.125, 0.625, 0.1441], ["Ge", 0.375, 0.875, 0.1441], ["Ge", 0.625, 0.125, 0.1441], ["Ge", 0.875, 0.375, 0.1441], ["Ge", 0.625, 0.625, 0.1441], ["Ge", 0.875, 0.875, 0.1441], ["Ge", 0.9983, 0.9936, 0.0969], ["Ge", 0.2555, 0.2522, 0.0981], ["Ge", 0.0002, 0.5005, 0.0958], ["Ge", 0.251, 0.7542, 0.096], ["Ge", 0.5005, 0.9993, 0.0996], ["Ge", 0.7427, 0.255, 0.0993], ["Ge", 0.4989, 0.4991, 0.0961], ["Ge", 0.7537, 0.7485, 0.0944], ["Ge", 0.1424, 0.3862, 0.0537], ["Sn", 0.3694, 0.1126, 0.0447], ["Ge", 0.1143, 0.8634, 0.0482], ["Sn", 0.393, 0.6441, 0.0423], ["Ge", 0.6115, 0.3615, 0.0504], ["Sn", 0.8765, 0.1372, 0.0491], ["Ge", 0.6319, 0.8898, 0.0543], ["Sn", 0.8676, 0.6087, 0.0357], ["Ge", 0.0383, 0.2491, 0.0103], ["Ge", 0.2004, 0.0134, 0.0023], ["Ge", 0.0367, 0.7171, 0.9915], ["Ge", 0.2431, 0.5198, 0.0013], ["Ge", 0.5267, 0.2126, 0.9964], ["Ge", 0.7316, 0.0205, 0.0027], ["Ge", 0.5288, 0.7915, 0.9971], ["Ge", 0.7272, 0.4526, 0.9946], ["O", 0.3923, 0.8512, 0.4986], ["O", 0.3197, 0.5373, 0.7967], ["O", 0.8602, 0.5273, 0.7257], ["O", 0.6439, 0.75, 0.9632], ["O", 0.6107, 0.8264, 0.6774], ["O", 0.7203, 0.7997, 0.5241], ["O", 0.9421, 0.3378, 0.7456], ["Ti", 0.4692, 0.8814, 0.6447], ["O", 0.212, 0.7133, 0.6129], ["O", 0.5075, 0.9173, 0.7852], ["Ti", 0.0414, 0.996, 0.6847], ["O", 0.2932, 0.7546, 0.909], ["O", 0.6368, 0.5721, 0.6614], ["O", 0.6759, 0.7914, 0.826], ["Ti", 0.2138, 0.2461, 0.7196], ["Ti", 0.572, 0.347, 0.5542], ["Ti", 0.9823, 0.1707, 0.758], ["O", 0.5782, 0.1098, 0.8586], ["Ti", 0.4663, 0.2677, 0.7454], ["O", 0.9944, 0.3334, 0.9654], ["O", 0.3689, 0.1947, 0.7025], ["O", 0.4073, 0.4611, 0.6292], ["O", 0.8121, 0.7161, 0.9017], ["O", 0.0056, 0.8297, 0.5987], ["Ti", 0.8728, 0.8779, 0.9178], ["Ti", 0.3067, 0.6009, 0.6378], ["O", 0.7731, 0.9597, 0.5903], ["Ti", 0.3205, 0.0905, 0.6565], ["Ti", 0.1736, 0.8749, 0.6019], ["Ti", 0.9058, 0.0884, 0.8677], ["O", 0.6285, 0.3949, 0.6074], ["O", 0.2262, 0.4963, 0.5948], ["O", 0.2435, 0.9599, 0.789], ["O", 0.975, 1.0, 0.9081], ["O", 0.7175, 0.0288, 0.7953], ["O", 0.1418, 0.6121, 0.973], ["O", 0.3696, 0.9923, 0.8711], ["O", 0.7863, 0.9547, 0.8752], ["Ti", 0.0783, 0.9038, 0.7965], ["Ti", 0.9307, 0.9836, 0.5896], ["O", 0.9603, 0.9837, 0.5318], ["O", 0.5848, 0.1563, 0.7476], ["Ti", 0.7843, 0.9038, 0.8122], ["O", 0.1677, 0.3853, 0.8349], ["O", 0.5537, 0.3129, 0.6951], ["O", 0.5357, 0.865, 0.5936], ["O", 0.3166, 0.9417, 0.6273], ["O", 0.3937, 0.4507, 0.8714], ["O", 0.4551, 0.8911, 0.9624], ["O", 0.2158, 0.6056, 0.863], ["Ti", 0.9753, 0.7185, 0.6433], ["O", 0.313, 0.3356, 0.7576], ["O", 0.7632, 0.3258, 0.9642], ["O", 0.1506, 0.1035, 0.8501], ["O", 0.1091, 0.1282, 0.9872], ["O", 0.0216, 0.7814, 0.9376], ["Ti", 0.9947, 0.4411, 0.6962], ["O", 0.2293, 0.9622, 0.9488], ["O", 0.4057, 0.7574, 0.8265], ["O", 0.7031, 0.0218, 0.7011], ["O", 0.1944, 0.6862, 0.5236], ["O", 0.9423, 0.9428, 0.8234], ["O", 0.0915, 0.5611, 0.7668], ["Ti", 0.2986, 0.0767, 0.8305], ["O", 0.6324, 0.6125, 0.4855], ["O", 0.499, 0.654, 0.9005], ["O", 0.8972, 0.9474, 0.6632], ["O", 0.0315, 0.0062, 0.7479], ["O", 0.7908, 0.1831, 0.8981], ["O", 0.9915, 0.2368, 0.8859], ["O", 0.015, 0.6457, 0.8604], ["Ti", 0.6115, 0.4431, 0.8327], ["Ti", 0.6457, 0.6418, 0.9187], ["Ti", 0.3608, 0.8743, 0.7578], ["O", 0.9951, 0.6125, 0.6006], ["O", 0.839, 0.7288, 0.6785], ["Ti", 0.8612, 0.5893, 0.8675], ["O", 0.3302, 0.4496, 0.9607], ["O", 0.1325, 0.8432, 0.8522], ["O", 0.5001, 0.4544, 0.5216], ["Ti", 0.1015, 0.5333, 0.8244], ["O", 0.0347, 0.6008, 0.6841], ["O", 0.5822, 0.0025, 0.5177], ["Ti", 0.1458, 0.2517, 0.8714], ["Ti", 0.3828, 0.6305, 0.8594], ["O", 0.2498, 0.5902, 0.6936], ["O", 0.2438, 0.3153, 0.5338], ["O", 0.9165, 0.1588, 0.8094], ["O", 0.447, 0.2693, 0.5727], ["O", 0.7237, 0.4002, 0.7954], ["O", 0.8396, 0.6208, 0.8002], ["O", 0.6377, 0.5206, 0.9555], ["O", 0.9226, 0.3762, 0.6521], ["O", 0.4659, 0.5338, 0.7113], ["O", 0.3768, 0.9315, 0.7067], ["Ti", 0.5504, 0.4387, 0.655], ["Ti", 0.8795, 0.2212, 0.647], ["O", 0.2004, 0.907, 0.5467], ["O", 0.0298, 0.778, 0.7679], ["Ti", 0.3462, 0.8985, 0.9199], ["Ti", 0.8863, 0.3261, 0.9238], ["Ti", 0.1348, 0.7337, 0.8904], ["O", 0.0818, 0.8188, 0.684], ["O", 0.6714, 0.2638, 0.5212], ["Ti", 0.3506, 0.6017, 0.7428], ["O", 0.0523, 0.4963, 0.5249], ["O", 0.1335, 0.3602, 0.694], ["Ti", 0.114, 0.6972, 0.726], ["Ti", 0.3105, 0.3356, 0.5866], ["O", 0.5283, 0.5848, 0.8183], ["O", 0.7012, 0.5489, 0.8671], ["O", 0.8051, 0.8447, 0.75], ["O", 0.4988, 0.0564, 0.6529], ["Ti", 0.6303, 0.1973, 0.9014], ["Ti", 0.8124, 0.6742, 0.7449], ["O", 0.1308, 0.2074, 0.7677], ["O", 0.4104, 0.1311, 0.7894], ["O", 0.868, 0.3753, 0.4937], ["O", 0.2757, 0.2115, 0.6222], ["O", 0.1169, 0.1385, 0.4995], ["Ti", 0.7695, 0.8843, 0.6916], ["O", 0.4951, 0.3572, 0.7976], ["O", 0.925, 0.1444, 0.6008], ["O", 0.8854, 0.4766, 0.9093], ["O", 0.4837, 0.2545, 0.9411], ["O", 0.6317, 0.1128, 0.9704], ["O", 0.6162, 0.336, 0.8767], ["O", 0.4273, 0.7156, 0.6526], ["O", 0.2163, 0.2841, 0.9232], ["Ti", 0.6126, 0.1386, 0.6836], ["O", 0.9546, 0.4545, 0.8297], ["Ti", 0.1212, 0.5895, 0.5637], ["Ti", 0.5523, 0.7328, 0.7984], ["Ti", 0.6549, 0.9098, 0.5566], ["O", 0.252, 0.744, 0.7511], ["O", 0.657, 0.6682, 0.7463], ["Ti", 0.359, 0.3481, 0.9179], ["Ti", 0.5586, 0.0619, 0.7988], ["Ti", 0.3358, 0.3778, 0.8172], ["O", 0.7249, 0.2043, 0.6513], ["O", 0.4568, 0.7305, 0.7444], ["O", 0.8072, 0.9254, 0.9672], ["O", 0.9557, 0.1487, 0.6932], ["O", 0.0924, 0.0046, 0.6254], ["O", 0.1868, 0.0944, 0.692], ["Ti", 0.5595, 0.6736, 0.6928], ["O", 0.3231, 0.2433, 0.8531], ["Ti", 0.8658, 0.4481, 0.7805]]}, "definitions": "The barrier for holes is the channel's valence edge less the insulator's, and that for electrons is the insulator's conduction edge less the channel's. By our own rule, the glass's valence edge passes over one filled level for every 20 anions, which in oxides usually puts it 0.2 to 0.7 eV under the highest, and with nitrogen can put it further. Its conduction edge passes over up to as many empty levels that are spread over fewer than ten atoms.", "notes_on_the_results": {"caveats": ["The channel has next to no gap in this calculation, and any that the real one has would lower the barrier for electrons."]}, "run_times": ["r²SCAN and HSE06 on the channel's crystal in our DFT code (8 atoms): 55 s on 16 vCPUs (Intel Xeon).", "melt, quench and vibrations of the glass with PET-MAD, 6 runs (105 atoms): 1,273 to 3,228 s each on 4 vCPUs (AMD EPYC, Intel Xeon).", "r²SCAN relaxation of the glass in our DFT code, 6 runs (105 atoms): 143 to 1,404 s each on 16 vCPUs (AMD EPYC, Intel Xeon).", "levels of the glass in our DFT code, once with HSE06 and twice with dielectric-dependent PBE0, 6 runs (105 atoms): 282 to 732 s each on 16 vCPUs (AMD EPYC).", "melt and quench of the insulator on the channel with PET-MAD, 10 runs (236 atoms): 845 to 1,771 s each on 16 vCPUs (AMD EPYC, Intel Xeon).", "r²SCAN relaxation of the stack in our DFT code, 10 runs (236 atoms): 274 to 532 s each on 16 vCPUs (AMD EPYC, Intel Xeon)."]}